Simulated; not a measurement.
{"formula": "MnRhSb", "space_group": "F-43m", "property": "magnetic moments under pressure", "method": {"name": "r²SCAN, from cells of slightly less and more volume with the shape and atoms relaxed, at 0 K", "program": "dft", "known_error": "In our tests of r²SCAN on three strongly magnetic metals, the net moment's fall with pressure was within 12% of the measured one in two of them, but three times too small in YFe₂, and in 29 crystals whose d ln m/d ln V was 1 or more, another meta-GGA found no magnetic order in half, and typically differed by a factor of two in the rest."}, "notes": ["r²SCAN can give V, Cr or Mn moments that are too large, or that the real metal lacks, and may then make it far too soft. In one test, on ten metals in which a third or more of the atoms were of those elements and had at least 1 μB, three bulk moduli were 24 to 43% below the measured ones, and the rest within 18%.", "The values leave out spin–orbit coupling.", "The remaining notes are on the crystal's structure and ground state.", "A real form can lie above another if it is made at high pressure or temperature. DFT can also misrank two forms, as r²SCAN puts rutile above anatase, and hcp Co above bcc.", "r²SCAN can give a metal moments that are too large, or that the real one lacks, and can choose the wrong order.", "r²SCAN's large moments on Mn made several metals' volumes over 5% too large in our tests."], "caution": "The crystal's structure or ground state is in some doubt; see the notes after the results.", "values": {"log_moment_slope_with_log_volume": 0.47, "hydrostatic_bulk_modulus_GPa": 121}, "structure": {"cell": {"a": 6.101}, "sites": [["Mn", "4a", 0, 0, 0], ["Rh", "4c", 0.25, 0.25, 0.25], ["Sb", "4b", 0.5, 0.5, 0.5]], "relaxed_in": "r²SCAN", "starting_structure": "a measured one from the Crystallography Open Database"}, "ground_state": {"method": "r²SCAN", "program": "dft", "energy_above_hull_meV_per_atom": 27, "magnetic_order": "ferromagnetic", "kind_of_order_is_decided_in_this_method": false}, "notes_on_the_results": {"notes": ["With 2% less and more volume (steps of 0.02 in ln V), and the shape and atoms relaxed, in the same magnetic order, the pressure changes by +2.54 and −2.31 GPa, which is a bulk modulus of 121 GPa.", "The integral of the spin density's size, which is 1.53 μB per atom, changes by −0.96% when squeezed and by +0.92% when stretched, so d ln m/d ln V is 0.47. The net moment changes by −0.036 and +0.036 μB per formula unit.", "The remaining notes are on the crystal's structure and ground state.", "The crystal lies 27 meV per atom above another structure of this formula, one built by analogy with a form of MnCoSb, in space group Fm-3m.", "The magnetic order is undecided, since the lowest states are too close to rank with confidence."]}, "run_times": {"this_property": ["r²SCAN relaxation in a fixed cell, 3 runs (3 atoms, 16×16×16 k-mesh, spin-polarised, 1 step): 7 to 14 s each on 16 vCPUs, summing to 29 s."]}}